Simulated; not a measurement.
{"formula": "BaSrHfSnO6", "space_group": "F-43m", "property": "Seebeck coefficient against doping and temperature", "of": {"carriers": "holes"}, "method": {"name": "Boltzmann equation at a constant relaxation time, on r²SCAN's bands with spin–orbit coupling", "program": "The DFT code and BoltzTraP2 26.3.1", "known_error": "In our only tests with gaps over 1 eV in r²SCAN, on three oxides and TiCoSb, whose gaps reach 2.2 eV, it fell short of all 14 measured coefficients, typically by a third."}, "notes": ["BoltzTraP2 interpolated the bands from 69 k-points that symmetry leaves distinct, and misses further points near the edges by about 1 meV.", "Each mass is that of one parabolic band with as many holes and the same conductivity or Seebeck coefficient.", "While one sign of carrier conducts, the coefficient depends on how the relaxation time changes with energy, and not on its length. The second set of values has scattering in proportion to the density of states, which in doped crystals missed measurements by more, nearly always falling short, and sometimes had the wrong sign.", "Doping only moves the Fermi level in the static crystal's bands, which is crude at 10²¹ per cm³. Phonon drag and polarons are left out, and whether the crystal can be so doped or so heated isn't calculated.", "The remaining notes are on the crystal's structure and ground state.", "The gap in r²SCAN is typically 20 to 30% too narrow, by our tests."], "caution": "Some of these results are doubtful; see the notes after them.", "values": {"net_doping_per_cm3": [1e+18, 1e+19, 1e+20, 1e+21], "seebeck_coefficient_microvolt_per_K": {"300 K": [733, 535, 339, 155], "600 K": [806, 608, 410, 214], "900 K": [841, 643, 444, 246]}, "seebeck_coefficient_with_scattering_by_density_of_states_microvolt_per_K": {"300 K": [667, 470, 279, 128], "600 K": [774, 575, 378, 191], "900 K": [813, 615, 417, 221]}, "conductivity_over_relaxation_time_1e18_per_ohm_m_s": {"300 K": [0.014, 0.14, 1.4, 14], "600 K": [0.013, 0.13, 1.3, 13], "900 K": [0.012, 0.12, 1.2, 12]}, "fermi_level_below_the_valence_band_top_eV": {"300 K": [-0.15, -0.09, -0.03, 0.05], "600 K": [-0.36, -0.24, -0.12, 0.01], "900 K": [-0.59, -0.41, -0.23, -0.04]}, "conductivity_mass_in_electron_masses": {"300 K": [2.0, 2.0, 2.0, 2.1], "600 K": [2.1, 2.1, 2.1, 2.2], "900 K": [2.3, 2.3, 2.4, 2.4]}, "seebeck_mass_in_electron_masses": {"300 K": [6.4, 6.4, 6.4, 6.4], "600 K": [5.6, 5.6, 5.6, 5.4], "900 K": [4.9, 4.9, 4.9, 4.7]}, "highest_power_factor_over_relaxation_time_1e10_W_per_m_K2_s": {"300 K": 33, "600 K": 59, "900 K": 71}, "doping_at_that_power_factor_per_cm3": {"300 K": 1e+21, "600 K": 1e+21, "900 K": 1e+21}, "seebeck_coefficient_at_that_power_factor_microvolt_per_K": {"300 K": 155, "600 K": 214, "900 K": 246}, "gap_of_these_bands_eV": 4.88}, "structure": {"cell": {"a": 8.242}, "sites": [["Ba", "4a", 0, 0, 0], ["Sr", "4b", 0.5, 0.5, 0.5], ["Hf", "4c", 0.25, 0.25, 0.25], ["Sn", "4d", 0.75, 0.75, 0.75], ["O", "24g", -0.0008, 0.25, 0.25]], "relaxed_in": "r²SCAN", "starting_structure": "a calculated one from the Materials Project"}, "ground_state": {"method": "r²SCAN", "program": "dft", "energy_above_hull_meV_per_atom": 19, "magnetic_order": "none"}, "notes_on_the_results": {"notes": ["The bands have a gap of 4.88 eV, against a gap of 4.88 eV without spin–orbit coupling.", "Within 0.3 eV of their top, the valence bands have maxima at Γ (one valley, shared by 2 bands) and at Γ (one valley, 0.02 eV lower).", "The highest power factor is sought among the dopings of 10¹⁷ to 10²¹ per cm³ that give the coefficient the carriers' own sign, and leave the Fermi level within 0.5 eV of the gap. At 300, 600 and 900 K it is still rising at one of those limits."]}, "run_times": {"this_property": ["r²SCAN+SOC single point with band energies, 2 runs (10 atoms, 4×4×4 k-mesh): 19 s (bands at 10 k-points) and 21 s (bands at 20 k-points) on 4 vCPUs (AMD EPYC).", "r²SCAN+SOC single point with band energies (10 atoms, 4×4×4 k-mesh, bands at 63 k-points): 17 s on 16 vCPUs (AMD EPYC).", "BoltzTraP2, band interpolation and Boltzmann transport (10 atoms, 30 bands, 69 irreducible k-points): 17 s on 4 vCPUs (AMD EPYC).", "BoltzTraP2, band interpolation and search for valleys (10 atoms, 30 bands, 69 irreducible k-points): 5 s on 4 vCPUs (AMD EPYC).", "Together these used 8.7 vCPU-minutes."]}}